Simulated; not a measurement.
{"formula": "Sn5Se6", "space_group": "C2/m", "property": "lattice thermal conductivity", "of": {"temperature_K": 600}, "method": {"name": "the phonons' Boltzmann equation with three-phonon, four-phonon and isotope scattering but none by electrons, and wave-like tunnelling between branches, on forces from r²SCAN+rVV10", "program": "The DFT code, phono3py 4.13 and FourPhonon 1.3, with our own scripts for the force constants", "known_error": "Our test against measurement left out runs that failed such a check."}, "notes": ["An element's sites are numbered in the order in which the structure lists them.", "The supercells' electrons are smeared by 0.2 eV, which weakens any anomaly that comes from the Fermi surface.", "Wavevectors q are in the reciprocal axes of the conventional cell.", "The values leave out spin–orbit coupling."], "caution": "Some of these results are doubtful; see the notes after them.", "structure": {"cell": {"a": 7.126, "b": 12.371, "c": 7.151, "beta": 109.31}, "sites": [["Sn", "2a", 0, 0, 0], ["Sn", "4g", 0, 0.3317, 0], ["Sn", "4h", 0, 0.1635, 0.5], ["Se", "4i", 0.2434, 0, 0.7406], ["Se", "8j", 0.2459, 0.1698, 0.2474]], "relaxed_in": "r²SCAN+rVV10", "starting_structure": "a calculated one from the Alexandria database"}, "values": {"conductivity_W_per_m_K": null}, "ground_state": {"method": "r²SCAN+rVV10", "program": "dft", "energy_above_hull_meV_per_atom": 46, "magnetic_order": "none"}, "notes_on_the_results": {"notes": ["The conductivity isn't settled, since the fitted force constants miss the cubic forces by 25.1%, where the limit is 25%. That is a failure of the fit, which in a magnet or a metal can come of the electrons changing their state as the atoms move.", "In displacements as large as thermal motion's at 600 K the cubic forces are 35.8% of the harmonic ones, and we trust force constants of the lattice at rest only up to 30%. Its phonons' widths are on average 10.9% of their frequencies, where we trust this perturbation theory only up to 8%. Without four-phonon scattering, whose calculated rates are unsure once they are so high, the mean width would be 6.1%. The solution itself came to 0.77 W/(m K), as a mean over directions. That and the figures below may be far off, and count as no values. In our tests, crystals that were too anharmonic mostly came out at 0.4 to 0.9 times their measured conductivities, but CuI at 4 times. The force constants were fitted to the forces in 128 randomly displaced supercells, without the long-range forces of Born charges, which need a gap.", "By direction, the solution came to 0.71 W/(m K) along a, 0.77 along b and 0.84 along c.", "In r²SCAN+rVV10 the crystal has no gap, or one of under 0.1 eV. Heat that electrons carry, which is most of a good metal's, is left out, and so is their scattering of phonons. In our test, InAs, InSb and black phosphorus, whose calculated gaps are under 0.1 eV, came within 13% of their measured conductivities. Cu, TiC and θ-TaN came within 15% of the lattice's part in published calculations that have that scattering, but W was 4 times as high. Al was about 2 to 3.5 times as high as published even without it. TiN, HfN, TaC and NbC, which were checked for their high values, were 4 to 9 times as high as published lattice parts.", "The heat capacity is 1.52 MJ/(m³ K). In displacements as large as classical thermal motion's, the cubic forces are 36% of the harmonic ones. The strongest bonds set that figure, which says little of a loosely held atom. Over all the modes, most of which carry little heat, the phonons' widths are on average 10.9% of their frequencies, and would be 6.1% without four-phonon scattering. Four-phonon collisions make 18% of the scattering of those that carry the heat.", "Half of the heat is carried by phonons below 35 cm⁻¹, and nine tenths below 106, in a spectrum that reaches 161. Half is carried by free paths of over 4.7 nm, in modes that hold 1.8% of the heat capacity. Half is carried by phonons that are faster than 1.6 km/s, and half by those that live longer than 2.4 ps. These medians follow whichever modes still carry the heat, so more scattering can raise them.", "By frequency, in steps of 20 cm⁻¹ from zero, the shares of the heat are 23, 36, 18, 6, 5, 7 and 4%, with 2% above 140. By branch, counted from the lowest at each wavevector, the first 6 carry 36, 22, 14, 2, 2 and 2%, and the other 27 together 22%.", "These are the 8 modes with the largest shares of the heat on this mesh of 810 wavevectors, each with its number of equivalent wavevectors, its frequency, speed and lifetime, and their joint share: branch 1 at q = (0, 1/5, 1/9), ×4, 11 cm⁻¹, 1.7 km/s, 25 ps, 1.8%; branch 1 at q = (0, 1/5, 0), ×2, 8 cm⁻¹, 1.4 km/s, 60 ps, 1.8%; branch 1 at q = (1/9, 1/5, 0), ×4, 11 cm⁻¹, 1.7 km/s, 23 ps, 1.7%; branch 3 at q = (0, 0, 1/9), ×2, 18 cm⁻¹, 3.2 km/s, 10.0 ps, 1.5%; branch 3 at q = (1/9, 0, 0), ×2, 17 cm⁻¹, 3.0 km/s, 10 ps, 1.4%; branch 2 at q = (0, 1/5, 1/9), ×4, 16 cm⁻¹, 2.9 km/s, 6.0 ps, 1.3%; branch 2 at q = (1/9, 1/5, 0), ×4, 16 cm⁻¹, 2.8 km/s, 5.8 ps, 1.2%; branch 1 at q = (1/9, 0, −1/9), ×2, 9 cm⁻¹, 1.4 km/s, 34 ps, 1.0%. The modes nearest Γ also stand for the longer waves that the mesh misses, so their shares, and those of the lowest frequencies, depend on the mesh. The four-phonon rates are sampled at random, so the lifetime and share of a mode that is scattered mostly that way can be far off.", "It would be 20% higher without four-phonon scattering, the same with one isotope of each element, and 1% lower by relaxation times, which treat every collision as resisting the flow. Tunnelling between modes gives 45% of it, or 0.35 W/(m K), which is left out of the shares of the heat above. Our own correction for the longest sound waves, which phono3py's mesh samples poorly, gives 5% of the conductivity. In grains of 100 nm, whose walls scatter every phonon, it is 0.73 W/(m K), or 95% as much. Of the heat in those grains, tunnelling aside, half is carried below 37 cm⁻¹ and nine tenths below 109, and the lowest three branches carry 70%. With the bulk crystal's tunnelling, the conductivity within such a grain is 0.68 W/(m K) along a, 0.72 along b and 0.80 along c. Tunnelling isn't calculated again for the mean values without four-phonon scattering, with one isotope of each element and in grains, but is held at 0.35 W/(m K).", "By the fitted force constants, the lowest optical mode at Γ is 60 cm⁻¹, with 63% of its kinetic energy on Sn (61% on Sn2) and 37% on Se (32% on Se2); and the lowest mode of the waves that double the cell, at q = (1/2, 1/2, 0), is 32 cm⁻¹, with 51% of its kinetic energy on Sn (24% on Sn3 and 16% on Sn1) and 49% on Se (33% on Se2 and 16% on Se1). Under 40 cm⁻¹ the fit can be off by tens of cm⁻¹, and can hide a weak instability.", "At 600 K its phonons are strongly damped. Heat then also shifts their frequencies, which is left out, and can change the value by a third or more. This cell is nearly made up of copies of a smaller one, whose branches it folds together, so tunnelling's share isn't settled. In our test, on structures that a learned potential relaxed and with its forces, practically pure MgO, Si and AlN in cells of 16 to 64 atoms got 11 to 25% less conductivity than in their own cells, and up to 22% of it counted as tunnelling, against under 1%.", "A separate calculation of its harmonic spectrum, by frozen waves, found no imaginary mode at its own wavevectors."]}, "run_times": {"this_property": ["Drawing of randomly displaced supercells: 1 s on 4 vCPUs (AMD EPYC).", "r²SCAN+rVV10 single point, 132 runs: from 17 s (33 atoms, 16 k-points) to 1.9 min (55 atoms, 36 k-points) on 16 vCPUs (AMD EPYC), summing to 1.8 h.", "phono3py and FourPhonon, phonon Boltzmann transport with three-phonon scattering and randomly sampled four-phonon processes, after a fit of force constants to given forces (11 atoms, 810 three-phonon q-points): 5.2 min on 16 vCPUs (AMD EPYC).", "Together these used 30 vCPU-hours."]}}